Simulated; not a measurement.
{"formula": "Na2ZnGeBr6", "space_group": "R3", "property": "orbital make-up of the electronic states", "method": {"name": "r²SCAN+rVV10, with Löwdin's projections of the states", "program": "our DFT code", "known_error": "In our tests on 61 crystals, our DFT code and VASP agreed within 0.05 eV on a centre and 1 point on a share nine times in ten, but another choice of orbitals often changes a share by 10 to 60% of itself, and typically moves a centre by 0.1 eV, or by 0.3 for an early metal's d and 0.7 for a metal's p."}, "notes": ["Our DFT code projects the states on free atoms' orbitals, made orthogonal by Löwdin's method, and our own script averages over energy, so counts and shares are approximate.", "A shell's centre is the mean energy of the middle 80% of its filled states, over all its element's atoms, and its marks are the means around their 10% and 90% points. Its count includes its share of the bonds, so a formally empty shell has one too.", "In our tests against measurement (in arXiv:1505.05245 and arXiv:2007.11150), r²SCAN put the d states of Zn and Cd 1.6 to 3.2 eV too high.", "Energies are from the valence-band top, and states are counted down to −17 eV. A shell may have gaps between its marks, so its centre is a mean and needn't be a level. Weight in a distant band can pull a mark far out, and the centre too.", "The shares of the highest filled and the lowest empty state are means over any states that are degenerate with them. Those within 0.3 eV can differ, since a flatter band nearby can outweigh that state.", "These states are calculated without spin–orbit coupling, which would split Br 4p.", "The remaining notes are on the crystal's structure and ground state.", "The gap of a halide in r²SCAN+rVV10 is typically 25 to 35% too narrow, by our tests."], "caution": "Some of these results are doubtful; see the notes after them.", "values": {"filled_shells": {"Zn 3d": {"electrons_per_atom": 10.0, "centre_eV": -6.45, "lower_mark_eV": -6.5, "upper_mark_eV": -5.9}, "Ge 4s": {"electrons_per_atom": 1.9, "centre_eV": -5.67, "lower_mark_eV": -9.3, "upper_mark_eV": -0.1}, "Ge 4p": {"electrons_per_atom": 1.7, "centre_eV": null, "lower_mark_eV": null, "upper_mark_eV": -1.0}, "Br 4p": {"electrons_per_atom": 5.5, "centre_eV": -2.03, "lower_mark_eV": -3.7, "upper_mark_eV": -1.0}}, "shares_within_0.3_eV_of_the_valence_band_top_percent": {"Br 4p": 67, "Ge 4s": 23, "Ge 4p": 8, "the rest": 2}, "shares_within_0.3_eV_of_the_conduction_band_bottom_percent": {"Ge 4p": 27, "Br 4p": 22, "Ge 4s": 2, "the rest": 49}, "shares_of_the_highest_filled_state_percent": {"Br 4p": 69, "Ge 4s": 23, "Ge 4p": 7, "the rest": 1}, "shares_of_the_lowest_empty_state_percent": {"Ge 4p": 29, "Br 4p": 19, "Ge 4s": 1, "the rest": 50}}, "structure": {"cell": {"a": 7.046, "c": 20.543}, "sites": [["Na", "3a", 0, 0, 0], ["Na", "3a", 0, 0, 0.4896], ["Zn", "3a", 0, 0, 0.2459], ["Ge", "3a", 0, 0, 0.7998], ["Br", "9b", -0.0003, 0.3397, 0.9121], ["Br", "9b", 0.0252, 0.6817, 0.4061]], "relaxed_in": "r²SCAN+rVV10", "starting_structure": "a calculated one from the Alexandria database"}, "ground_state": {"method": "r²SCAN+rVV10", "program": "our DFT code", "energy_above_hull_meV_per_atom": 43, "magnetic_order": "none"}, "notes_on_the_results": {"notes": ["Part of Ge 4p lies far down, among the s bands, which pull its lower mark down to −13.4 eV, and can pull its centre too, which comes out at −3.81 eV, so neither is given as a value.", "The rest of the states lies in shells that aren't named, such as most elements' outer s, or in no orbital, as between the atoms. At the conduction-band bottom it is so large that the named shells are a poor description. Most metals' empty p shells aren't projected on, so their neighbours' counts and shares take in part of that weight."]}, "run_times": {"this_property": ["Our DFT code, r²SCAN+rVV10 single point with density of states (10 atoms, 5×5×5 k-mesh, 10×10×10 k-mesh for the density of states): 55 s on 16 vCPUs (Intel Xeon)."]}}